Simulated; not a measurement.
{"formula": "Pd3Au3Ga2", "space_group": "P-62m", "property": "optical response and colour of a metal", "method": {"name": "r²SCAN", "program": "dft", "known_error": "In our tests on 21 metals, its reflectance near 633 nm missed the measured one by 4 percentage points in the median, but by 19 to 28 in copper, TiN and AuAl₂, and in an earlier test by 38 in VN."}, "notes": ["The spectrum is that of independent particles, without local fields or spin–orbit coupling. The free electrons' damping isn't calculated, but taken as 0.1 eV. The transitions between bands are smeared by 0.1 eV, and their lifetimes, which would smooth peaks and dips, are left out.", "A reflectance is a flat surface's at normal incidence, and the colour is that of its mirror reflection in daylight. They and ε are means over polarisations. The film is free-standing and has that mean ε, and the sunlight is AM1.5G. The sphere is far smaller than the wavelength, and a value for a range is a mean over photon energy. The dip is the lowest clear local minimum from 390 to 750 nm, and its place is only rough.", "r²SCAN puts the filled d bands of Au too high, so any transitions from them begin too low, in a true metal by some tenths of an eV.", "The lowest plasmon is taken as the first energy at which ε₁ rises through zero with an ε₂ under 2, or under 5 if that zero is sharp."], "structure": {"cell": {"a": 7.032, "c": 2.955}, "sites": [["Pd", "3f", 0.4015, 0, 0], ["Au", "3g", 0.7641, 0, 0.5], ["Ga", "2d", "1/3", "2/3", 0.5]], "relaxed_in": "r²SCAN", "starting_structure": "a calculated one from the Alexandria database"}, "values": {"unscreened_plasma_energy_of_free_electrons_eV": 6.1, "least_unscreened_plasma_energy_over_polarisations_eV": 5.37, "polarisation_of_plasmon_and_onset": "across c", "lowest_plasmon_eV": null, "interband_onset_eV": null, "reflectance_percent": {"450 nm": 50, "550 nm": 46, "633 nm": 56, "650 nm": 59}, "permittivity_at_633_nm": {"ε1": -5.5, "ε2": 10}, "dip_in_reflectance": {"wavelength_nm": 530, "reflectance_percent": 46}, "interband_ε2": {"0.5 eV": 77, "0.75 eV": 42, "1 eV": 21, "1.25 eV": 13, "1.5 eV": 15, "2 eV": 9.7, "3 eV": 10, "5 eV": 6.5}, "plasmonic_quality_−ε1/ε2_at_633_nm": 0.53, "colour_CIELAB": {"L*": 75, "a*": 7, "b*": -2, "C*": 7}, "sunlight_absorbed_by_an_opaque_piece_percent": 35, "daylight_through_a_10_nm_film_percent": 37, "width_of_hyperbolic_range_eV": 0.0, "absorption_of_a_small_sphere_in_water_um2_per_um3": {"400 to 700 nm": 22, "700 to 1350 nm": 5.4}, "mean_interband_ε2_from_800_to_2500_nm": 29}, "ground_state": {"method": "r²SCAN", "program": "dft", "energy_above_hull_meV_per_atom": 37, "magnetic_order": "none"}, "notes_on_the_results": {"notes": ["The free electrons' plasma energy is 6.10 eV (6.4 across c and 5.4 along c). The plasmon is given for light polarised across c, where the crystal conducts best. That polarisation's ε₁ first rises through zero at 2.19 eV, but with an ε₂ of 11 that is too damped to count as a plasmon. That polarisation has no plasmon up to 24 eV.", "Up to 8 eV, the mean ε₂ of the transitions between bands has a local peak of 14 at 2.6 eV. For light polarised across c, the ε₂ of the transitions between bands is already over 1 at 0.3 eV, the lowest energy that is looked at, so no onset is given.", "At 633 nm, depending on the polarisation, it reflects 53% across c and 63% along c, a contrast of 10 points.", "The absorption of a small sphere of it in water has no strong, clear peak between 0.5 and 5 eV, but rises to 56 μm² per μm³ by 5 eV. The sphere's plasmon needs ε₁ near −3.5 and a small ε₂.", "From 3.26 eV to 4.70 eV, ε₁ is negative for one polarisation and positive for another, and that is the widest of several such stretches. But to count as hyperbolic it has to be larger in size than ε₂ in both, and no such range is 0.05 eV wide. Within that stretch it comes nearest at 3.67 eV, where ε is −2.2 + 8.4i across c and 1.8 + 6.8i along c."]}, "run_times": {"this_property": ["r²SCAN single point with independent-particle optics (8 atoms, 540 k-points, 125 bands, k·p interpolation between the k-points): 98 s on 4 vCPUs (AMD EPYC)."]}}